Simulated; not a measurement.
{"formula": "SrAgScTe3", "space_group": "P2_1/m", "property": "spin–orbit splittings at the band edges", "method": {"name": "r²SCAN with spin–orbit coupling", "program": "dft", "known_error": "In our tests on 11 semiconductors with no atom heavier than tellurium, r²SCAN's split-off energies were typically 5% under the measured ones (in Carrier and Wei, arXiv:cond-mat/0403409), while its gaps are usually too narrow, and its spin splittings have had only one test against measurement (Sakano et al., arXiv:1205.3005)."}, "notes": ["The bands, and so the gap, were made self-consistent with spin–orbit coupling, with no atom moved.", "The crystal has an inversion, which with time reversal keeps every level twofold, so no band's spins are split.", "Coordinates of k are in the reciprocal axes of the conventional cell.", "The remaining notes are on the crystal's structure and ground state.", "r²SCAN+rVV10 puts Cu's and Ag's filled d levels too high, so such a compound's gap is typically 0.6 to 1.1 eV too narrow, and can close.", "With spin–orbit coupling a gap in r²SCAN+rVV10 is usually too narrow, so it needn't be nearer the real one than the gap without."], "caution": "Some of these results are doubtful; see the notes after them.", "structure": {"cell": {"a": 8.539, "b": 4.307, "c": 9.882, "beta": 104.96}, "sites": [["Ag", "2e", 0.0809, 0.25, 0.0857], ["Sr", "2e", 0.207, 0.25, 0.7598], ["Sc", "2e", 0.6791, 0.25, 0.6645], ["Te", "2e", 0.0971, 0.25, 0.371], ["Te", "2e", 0.5616, 0.25, 0.3548], ["Te", "2e", 0.7252, 0.25, 0.968]], "relaxed_in": "r²SCAN+rVV10", "starting_structure": "a calculated one from the Alexandria database"}, "values": {"r²SCAN_gap_without_the_coupling_eV": 0.61, "r²SCAN_gap_with_the_coupling_eV": 0.45, "valence_top_at": "Γ", "conduction_bottom_at": "zone-boundary point k = (0, 0, 0.5)", "valence_spin_splitting_meV": 0, "valence_spin_splitting_coefficient_α_eV_Å": 0, "conduction_spin_splitting_meV": 0, "conduction_spin_splitting_coefficient_α_eV_Å": 0}, "ground_state": {"method": "r²SCAN+rVV10", "program": "dft", "energy_above_hull_meV_per_atom": 0, "magnetic_order": "none"}, "notes_on_the_results": {"notes": ["Without the coupling, the valence edge at Γ has three levels within 479 meV. With it, the second pair of levels there lies 252 meV lower than the first, and the third 734 meV lower. The closest fit to one threefold level has a split-off energy of 491 meV. That doesn't count as a value, since levels so far apart may be unrelated, and fit by chance.", "Without the coupling, the conduction edge isn't a threefold level that lies clear of the other bands, so it gets no split-off energy."]}, "run_times": {"this_property": ["r²SCAN single point, 2 runs (12 atoms): 17 s (30 k-points) and 47 s (120 k-points) on 4 vCPUs (Intel Xeon).", "r²SCAN single point with band energies (12 atoms, 72 k-points, bands at 120 k-points): 33 s on 16 vCPUs (Intel Xeon).", "r²SCAN single point with band energies (12 atoms, 72 k-points, bands at 20 k-points): 44 s on 4 vCPUs (Intel Xeon).", "r²SCAN+SOC single point with band energies (12 atoms, 48 k-points, with a search for the band edges over many further k-points): 32 s on 16 vCPUs (Intel Xeon).", "Together these used 25 vCPU-minutes."]}}